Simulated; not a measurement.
{"formula": "BaNiP2O7", "space_group": "P-1", "property": "band gap and magnetic moments under pressure", "method": {"name": "r²SCAN+U (U = 2.4 eV on Ni), from cells of slightly less and more volume with the shape and atoms relaxed, at 0 K", "program": "dft", "known_error": "In our tests of r²SCAN on nine mostly stiff crystals without moments, the gap's dE/d ln V was on average 1.0 eV from the measured one and its dE/dP 7 meV per GPa, though a soft crystal's error per GPa can be many times that, and those tests say nothing of a magnet's slopes."}, "notes": ["The remaining notes are on the crystal's structure and ground state.", "In our tests on oxides of divalent Mn or Ni, the gap in r²SCAN with a U was mostly too narrow, by up to 1.8 eV.", "r²SCAN+U can choose the wrong magnetic order, or give one to a crystal that really has none."], "caution": "Some of these results are doubtful; see the notes after them.", "structure": {"cell": {"a": 5.296, "b": 7.297, "c": 7.599, "alpha": 101.94, "beta": 91.8, "gamma": 95.33}, "sites": [["Ba", "2i", 0.1927, 0.2777, 0.4332], ["Ni", "2i", 0.1786, 0.1244, 0.9021], ["P", "2i", 0.2953, 0.6941, 0.9], ["P", "2i", 0.3128, 0.7706, 0.2843], ["O", "2i", 0.0902, 0.8923, 0.2979], ["O", "2i", 0.1077, 0.8483, 0.9108], ["O", "2i", 0.2093, 0.5266, 0.7554], ["O", "2i", 0.2748, 0.6286, 0.0898], ["O", "2i", 0.3028, 0.652, 0.4251], ["O", "2i", 0.4321, 0.2217, 0.1076], ["O", "2i", 0.4307, 0.114, 0.7088]], "relaxed_in": "r²SCAN+U (U = 2.4 eV on Ni)", "starting_structure": "a calculated one from the Materials Project"}, "values": {"gap_slope_with_pressure_meV_per_GPa": 10.9, "gap_slope_with_log_volume_eV": -0.6, "least_direct_gap_slope_with_log_volume_eV": -0.78, "log_moment_slope_with_log_volume": 0.01, "hydrostatic_bulk_modulus_GPa": 55.4}, "ground_state": {"method": "r²SCAN+U", "program": "dft", "energy_above_hull_meV_per_atom": 0, "band_gap_eV": 3.91, "magnetic_order": "antiferromagnetic"}, "notes_on_the_results": {"notes": ["With 2% less and more volume (steps of 0.02 in ln V), and the shape and atoms relaxed, in the same magnetic order, the pressure changes by +1.17 and −1.04 GPa, which is a bulk modulus of 55.4 GPa. Each 1% of volume changes a by 0.10%, b by 0.66% and c by 0.28%, and the angles too.", "The r²SCAN+U gap changes by +9 meV when squeezed and by −15 meV when stretched, so dE/d ln V is −0.60 eV and dE/dP is 10.9 meV per GPa. The two sides differ, so that slope is rough.", "The least direct gap changes by +14 meV when squeezed and by −17 meV when stretched, so its dE/d ln V is −0.78 eV and its dE/dP is 14.0 meV per GPa.", "The integral of the spin density's size, which is 0.18 μB per atom, changes by −0.03% when squeezed and by +0.03% when stretched, so d ln m/d ln V is 0.01.", "A slope of under 1 eV in the volume is within the method's error, so even its sign is unsure."]}, "run_times": {"this_property": ["r²SCAN+U relaxation in a fixed cell, 11 runs (44 atoms, 80 k-points, spin-polarised): from 1.8 min (4 steps) to 3.7 min (6 steps) on 16 vCPUs (AMD EPYC), summing to 29 min.", "r²SCAN+U single point with band energies, 3 runs (44 atoms, 80 k-points, bands at 67 k-points, spin-polarised): 72 s to 2.4 min each on 16 vCPUs (AMD EPYC), summing to 5.1 min.", "Together these used 9.0 vCPU-hours."]}}